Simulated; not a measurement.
{"film": "amorphous In–Ga oxide (In:Ga = 1:1)", "defect": "one H in an oxygen vacancy", "method": "Plane-wave PAW DFT in VASP 6.6.1, with the potentials In_d, Ga_d_GW, Zn, O and H, at 450 eV, in a periodic amorphous cell of about 72 metal atoms, made self-consistent at the one k-point (¼, ¼, ¼). Each run begins with a rough one in PBEsol, which in a charged cell gives a BRMIX warning, as it starts from neutral atoms. Every run is a single point at a structure that r²SCAN relaxed in our DFT code, in a cell that a learned potential had quenched. A defect's structure is a minimum from a search about one site. It needn't be the lowest there, nor its charge the stable one. The cell has one defect for about 100 O, and a uniform background cancels any charge. Its O are matched to the perfect film's by the least movement, which also names any vacant site, and a distance from the defect is from the nearest of that site and its H. r²SCAN and LAK are meta-GGAs, and HSE06 is a screened hybrid. A shift is a core electron's binding energy, as XPS sees it, less its element's mean in the perfect cell. An initial-state shift has no hole, and is that of the depth of r²SCAN's 1s level, for the metals too. A shift with the hole comes from the cost in total energy of taking an electron from one atom's O 1s, In 3d, Ga 2p or Zn 2p shell and out of the cell, while the valence electrons relax, without spin, and the atoms and the other core electrons are held. That cost less the 1s level's depth is set against its mean over eight O, or two atoms of that metal, drawn at random from the perfect cell, and the difference is added to the initial-state shift. A defect's cell is aligned with the perfect one on the levels of the half of the atoms that lie furthest from the defect. The atoms described are any hydroxyl's O, the nearest metal to any H on metal and, where electrons are trapped, the nearby metal or pair of metals whose spheres gain most s electrons in r²SCAN. Beside an H, those must also match the metals that hold the electrons in our DFT code. If that leaves no O or no metal, the most changed one is added, which is that within 4 Å whose 1s level the defect moves most, up or down. In, Ga and Zn count as bonded to O within 2.65, 2.35 and 2.5 Å, and to H within 2.45, 2.2 and 2.25, and H to O within 1.3.", "film's_making": "The film is modelled by 8 cubic, periodic and stoichiometric cells of 180 atoms, with no surface and no hydrogen of their own. A learned potential cooled each from a melt, at 10 K/ps from 1,900 to 700 K, at no pressure. r²SCAN relaxed the cells to zero pressure, though a cube keeps a shear stress of about 1 GPa, and aged them: it put a vacancy (neutral, and +2) or a proton at each O, or a hydride beside each metal atom, relaxed, undid that and relaxed again, and kept any form that was over 0.04 eV lower with no O–O or metal–metal bond. A wider search can still find lower ones. A sputtered or ALD film isn't made so, and its structure may differ.", "known_errors": "An initial-state shift can have the wrong sign beside a defect: in our first 450 or so defects, r²SCAN's hole added 0.4 to 1.0 eV at a hydroxyl, and took 0.3 to 1.0 eV from a metal with trapped electrons, 0.2 ± 0.1 from a hydride's metal and 0.1 ± 0.2 from an O beside a vacancy. Beside a charged defect that was alone, with no free carriers, the shifts would be roughly 0.2 eV higher for each positive charge and lower for each negative one, which can be 100% of them, and that isn't added. The few drawn atoms leave the zero of the shifts with a hole unsure by about 0.04 eV, or 8% of a shift of 0.5 eV. In five defects' cells, a cutoff of 600 eV or four k-points moved r²SCAN's shifts by at most 0.01 eV, or 2% of their mean size. Between gases, such shifts were within about 5% of those of PySCF with all electrons, though each metal had only two or three gases. No larger cell was tried, and no second code has repeated a film.", "lab_check": "Against hydroxyls' measured O 1s shifts in eight crystalline hydroxides and oxyhydroxides, r²SCAN's were 14% (0.16 eV) off on average, mostly too small, which passes our bar of 25%. LAK's and HSE06's were 12% off. In amorphous InGaZnO₄, ZnGa₂O₄ and ZnAl₂O₄, seven separations of O 1s from a metal's line, less the same in that metal's own oxide, were 92% (0.23 eV) off in r²SCAN, which misses that bar, though the sources themselves scatter by 0.1 to 0.3 eV. The shifts of metal–metal bonds in GaSe and InSe had the right sign and were 33% too small, but are too few for a test. No shift at a vacancy or a hydride was checked.", "series": "XPS shifts: single H atoms in oxygen vacancies in amorphous In–Ga oxide (In:Ga = 1:1)", "cell": {"name": "cell 5, site 135", "atoms_with_no_defect": "In36 Ga36 O108", "side_Å": 13.21, "film's_density_g/cm³": 6.02}, "charge": "+1", "hydrogen_is": "H on metal", "metals_about_the_vacant_site_in_the_perfect_film": "In3Ga", "atoms_within_4_Å_of_the_defect_or_described_below,_by_their_numbers_in_this_cell,_xyz_in_Å": "the vacant site: -0.58 -1.05 0.03; H 179: 0.00 0.00 0.00; In 24: 0.08 0.63 -1.64; In 9: -0.99 1.00 1.40; O 148: -2.59 -0.27 1.01; O 134: -1.70 -2.81 -1.17; O 117: 2.16 -1.06 0.80; O 163: -0.28 -0.83 2.55; In 27: -3.12 -1.29 -0.75; Ga 61: 1.08 -1.91 1.99; O 160: -1.73 -0.36 -2.37; O 144: 0.88 1.84 1.92; O 123: 1.04 -0.81 -2.73; O 73: 0.66 -3.53 1.26; In 30: -2.16 -1.74 2.52; O 130: -2.11 2.28 0.12; In 16: -0.60 -2.28 -2.83; O 164: 0.07 2.62 -1.69; In 17: 2.79 0.73 1.69; O 171: 3.00 1.48 -0.35; O 119: 1.08 -3.37 -2.02; O 135: -3.23 -3.18 1.36; Ga 56: 1.40 -4.12 -0.39; Ga 40: -1.31 3.66 -0.92", "about_this_form": ["The film doesn't go back once this defect is undone, so its changes include a lasting rearrangement."], "atoms": [{"line": "O 1s of atom 160", "is": "the most changed O within 4 Å", "neighbours_(and_how_many_O_each_metal_has)": "Ga at 1.85 Å (5 O), In at 2.19 Å (3 O), In at 2.27 Å (5 O), In at 2.33 Å (6 O)", "from_the_defect_Å": 2.75, "in_the_perfect_film": "Ga at 1.80 Å (5 O), In at 2.10 Å (6 O), In at 2.16 Å (5 O)", "moved_from_there_Å": 0.38, "initial-state_shift_in_r²SCAN_eV": 0.46, "of_which_the_change_from_the_perfect_film_eV": 0.79, "shift_with_the_hole_eV": {"r²SCAN": 0.41, "LAK": 0.43, "HSE06": 0.42}}, {"line": "In 3d of atom 24", "is": "the nearest metal to an H on metal", "neighbours": "O at 1.99, 2.05 and 2.19 Å; H at 1.76 Å; nearest metal In at 3.21 Å", "from_the_defect_Å": 1.76, "in_the_perfect_film": "O at 2.03, 2.09, 2.17, 2.22 and 2.23 Å; nearest metal Ga at 3.09 Å", "moved_from_there_Å": 1.49, "initial-state_shift_in_r²SCAN_eV": 0.55, "of_which_the_change_from_the_perfect_film_eV": 0.5, "shift_with_the_hole_eV": {"r²SCAN": 0.36, "LAK": 0.34, "HSE06": 0.4}}], "other_atoms_within_4_Å": {"columns": "the atom (and its neighbours), its distance from the defect in Å, its initial-state shift in r²SCAN, and the change in that from the perfect film, in eV", "rows": ["In 9 (5 O and 1 H, was 6 O) 1.99 -0.05 -0.07", "O 148 (In4) 2.37 -0.14 -0.31", "O 134 (In3, was In4) 2.40 -0.37 -0.54", "O 117 (In2Ga, was In3Ga) 2.53 -0.31 -0.40", "O 163 (In2Ga, was InGa2) 2.55 -0.06 0.20", "In 27 (6 O) 2.67 0.28 0.18", "Ga 61 (4 O) 2.71 -0.42 -0.29", "O 144 (In4, was In3) 2.80 0.22 0.66", "O 123 (In3Ga, was In3) 3.03 0.14 0.68", "O 73 (Ga3, was InGa3) 3.03 0.04 -0.40", "In 30 (5 O) 3.03 -0.40 -0.27", "O 130 (InGa2) 3.10 -0.25 0.23", "In 16 (5 O) 3.11 0.54 0.17", "O 164 (In2Ga) 3.12 -0.20 0.06", "In 17 (5 O) 3.34 0.27 0.56", "O 171 (InGa2) 3.36 0.64 0.30", "O 119 (InGa2) 3.51 0.33 0.39", "O 135 (In4, was In5) 3.66 -0.14 -0.34", "Ga 56 (4 O, was 5 O) 3.67 -0.04 -0.01", "Ga 40 (5 O) 3.99 -0.05 -0.18"]}, "initial-state_shifts_in_r²SCAN_of_the_cell's_107_O": {"mean_change_from_the_perfect_film_of_the_13_within_4_Å_eV": 0.1, "greatest_eV": {"here": 1.22, "at_the_same_sites_in_the_perfect_film": 0.98}, "number_over_+0.8_eV": {"here": 2, "at_the_same_sites_in_the_perfect_film": 2}}, "rough_addition_to_the_shifts_beside_the_defect_if_it_were_alone,_with_no_background_or_free_carriers,_as_a_point_charge_in_the_film's_calculated_static_permittivity_eV": 0.2, "mean_seconds_for_one_hole_on_16_vCPUs,_with_the_last_two_starting_from_r²SCAN's_orbitals": {"the start in PBEsol": 228, "r²SCAN": 408, "LAK": 598, "HSE06": 2236}, "run_times": ["r²SCAN ground state, with core levels and field gradients, in VASP, 2 runs (180 atoms): 474 to 792 s each on 16 vCPUs (AMD EPYC, Intel Xeon).", "single points with a core hole in r²SCAN, then LAK, then HSE06, in VASP, 2 runs (180 atoms): 3,377 to 3,566 s each on 16 vCPUs (AMD EPYC).", "LAK ground state, with core levels and field gradients, in VASP (180 atoms): 789 s on 16 vCPUs (Intel Xeon).", "HSE06 ground state, with core levels and field gradients, in VASP (180 atoms): 3,135 s on 16 vCPUs (AMD EPYC)."]}